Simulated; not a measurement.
{"formula": "Sc4TeSe", "space_group": "P2_1/m", "property": "surface energy and work function", "of": {"face": "(0 0 1)", "termination": "Te, with Sc at 0.27 Å beneath it as cut"}, "method": {"name": "r²SCAN on a slab", "program": "dft", "known_error": "In our r²SCAN tests on four faces of Fe and Ni, work functions were 0.25 to 1.0 eV too low, and Fe's mean surface energy matched measurement; other magnets' are untested."}, "notes": ["The slab was started in the crystal's magnetic order, and no other was tried at the face.", "The surface stress is rough: in our test on one face of a metal, it went from 0.8 to 1.9 N/m with the mesh and the thickness.", "The moments are sizes, for each element's outermost atoms, however deep those lie. Each is within a sphere whose radius is about 0.4 of its atom's shortest bond, so a change in that bond at the face changes the value by that alone.", "The cut breaks 21.7 Sc–Te (2.98 to 3.57 Å) and 10.9 Sc–Sc (3.48 Å) bonds per nm², for the two new faces together.", "The slab is bare and stoichiometric. A learned potential (PET-OMat) chose its cut and starting positions, from which r²SCAN relaxed it. A reconstruction may have been missed, and no other thickness was tried.", "The values leave out spin–orbit coupling.", "The remaining notes are on the crystal's structure and ground state.", "r²SCAN can give a metal moments that are too large, or that the real one lacks, and can choose the wrong order."], "caution": "The crystal's structure or ground state is in some doubt; see the notes after the results.", "values": {"surface_energy_J_per_m2": 0.87, "work_function_eV": 3.23, "tensile_surface_stress_averaged_over_directions_N_per_m": 0.1, "outer_atoms_move_out_from_slab_middle_A": {"Te": 0.05}, "moment_within_spheres_of_topmost_atoms_μB": {"Sc": 0.36}, "their_moment_within_spheres_in_the_crystal_μB": {"Sc": 0.14}}, "structure": {"cell": {"a": 6.313, "b": 5.828, "c": 7.597, "beta": 107.62}, "sites": [["Sc", "2e", 0.0926, 0.25, 0.3919], ["Sc", "2e", 0.127, 0.25, 0.9113], ["Sc", "4f", 0.4995, 0.4999, 0.7028], ["Te", "2e", 0.7204, 0.25, 0.0518], ["Se", "2e", 0.8034, 0.25, 0.582]], "relaxed_in": "r²SCAN", "starting_structure": "a calculated one from the Alexandria database", "slab": {"atoms": 24, "thickness_A": 14.5, "surface_cell": {"a": 5.83, "b": 6.31, "gamma": 90.0}}}, "ground_state": {"method": "r²SCAN", "program": "dft", "energy_above_hull_meV_per_atom": 103, "magnetic_order": "ferromagnetic", "kind_of_order_is_decided_in_this_method": false}, "notes_on_the_results": {"notes": ["The remaining notes are on the crystal's structure and ground state.", "The magnetic order is undecided, since the lowest states are too close to rank with confidence."]}, "run_times": {"this_property": ["The learned potential PET-OMat, first guess at the structure, which DFT may not use (12 atoms): 12 s on 4 vCPUs (AMD EPYC).", "The learned potential PET-OMat, screening and relaxations of candidate slabs, 3 runs (at most 96 atoms): from 36 s (1 face) to 4.3 min (14 faces) on 16 vCPUs, summing to 5.9 min.", "r²SCAN relaxation in a fixed cell, 3 runs (24 atoms, spin-polarised, cell with vacuum, 5 steps): from 52 s (35 k-points) to 2.4 min (42 k-points) on 16 vCPUs, summing to 4.2 min.", "r²SCAN single point, 6 runs (spin-polarised): from 53 s (12 atoms, 880 k-points) to 3.4 min (24 atoms, 80 k-points, cell with vacuum) on 16 vCPUs, summing to 10 min.", "Together these used 5.5 vCPU-hours.", "These runs were for 3 cuts of its faces together."]}}